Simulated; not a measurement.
{"formula": "CsSrMn2Cl8", "space_group": "P-3", "property": "orbital make-up of the electronic states", "method": {"name": "r²SCAN+U+rVV10 (U = 1.7 eV on Mn), with Löwdin's projections of the states", "program": "our DFT code", "known_error": "In our tests on eleven compounds of Cr to Ni, VASP's U, which acts on other orbitals than our DFT code's, gave the d states 1 to 9 points more of the valence edge, in one made the lowest empty state another band's, and moved the d states' centre up by up to 0.4 eV and the anion's p down by up to 0.6 in the five where those were compared, while another choice of orbitals often changes a share by 10 to 60% of itself."}, "notes": ["Our DFT code projects the states on free atoms' orbitals, made orthogonal by Löwdin's method, and our own script averages over energy, so counts and shares are approximate.", "A shell's centre is the mean energy of the middle 80% of its filled states, over all its element's atoms, and its marks are the means around their 10% and 90% points. Its count includes its share of the bonds, so a formally empty shell has one too.", "Energies are from the Fermi level, and states are counted down to −12 eV, or −17 for Cs 5p and Cl 3p. A shell may have gaps between its marks, so its centre is a mean and needn't be a level. Weight in a distant band can pull a mark far out, and the centre too.", "The U lowers the filled states of the shell that it acts on and raises the empty ones, so these figures depend on its size.", "Densities of states are of both spins, and are converged to about 5%, except beside narrow peaks and in dips. Those at the Fermi level are averaged over about 0.1 eV, so beside a steep edge they take in its tail.", "The empty d shell of Cs isn't projected on, though those of Ca, Sr and Ba are. So the other atoms' figures take in part of that weight, and can read up to about a fifth higher than they would beside one of those three.", "The rest of the states lies in shells that aren't named, such as most elements' outer s, or in no orbital, as between the atoms. Most metals' empty p shells aren't projected on, so their neighbours' counts and shares take in part of that weight.", "The empty d shell of Sr is projected on for the shares, and not for the counts.", "The d shell of Sr is wide enough to take in part of the neighbours' states, so its weight at the Fermi level can be too high.", "These states are calculated without spin–orbit coupling, which would split Cs 5p.", "The remaining notes are on the crystal's structure and ground state.", "r²SCAN+U+rVV10 can choose the wrong magnetic order, or give one to a crystal that really has none."], "caution": "The crystal's structure or ground state is in some doubt; see the notes after the results.", "structure": {"cell": {"a": 6.584, "c": 9.458}, "sites": [["Cs", "1a", 0, 0, 0], ["Sr", "1b", 0, 0, 0.5], ["Mn", "2d", "1/3", "2/3", 0.2436], ["Cl", "2d", "1/3", "2/3", 0.0057], ["Cl", "6g", -0.0129, 0.3355, 0.3115]], "relaxed_in": "r²SCAN+U+rVV10 (U = 1.7 eV on Mn)", "starting_structure": "a calculated one from the Alexandria database"}, "values": {"filled_shells": {"Cs 5p": {"electrons_per_atom": 6.0, "centre_eV": -6.45, "lower_mark_eV": -6.5, "upper_mark_eV": -6.4}, "Mn 3d": {"electrons_per_atom": 5.1, "centre_eV": -2.97, "lower_mark_eV": -4.0, "upper_mark_eV": -0.5}, "Cl 3p": {"electrons_per_atom": 5.6, "centre_eV": -1.95, "lower_mark_eV": -3.5, "upper_mark_eV": -0.8}}, "states_at_the_fermi_level_per_eV_per_atom": 0.67, "mean_states_per_eV_per_atom_in_ranges_from_the_fermi_level": {"−1.5 to 0 eV": 1.09, "−0.3 to 0 eV": 0.62, "0 to 0.3 eV": 0.29, "0 to 1.5 eV": 0.057}, "shares_at_the_fermi_level_percent": {"Cl 3p": 65, "Mn 3d": 32, "Sr 4d": 1, "the rest": 2}, "states_at_the_fermi_level_per_eV_per_atom_of_its_element": {"Sr 4d": 0.057, "Mn 3d": 1.3, "Cl 3p": 0.65}}, "ground_state": {"method": "r²SCAN+U+rVV10", "program": "our DFT code", "energy_above_hull_meV_per_atom": 138, "magnetic_order": "ferromagnetic", "kind_of_order_is_decided_in_this_method": false}, "notes_on_the_results": {"notes": ["Within 1.5 eV of the Fermi level the density of states, per eV and atom and averaged over about 0.1 eV, is highest (2.35) at −1.25 eV. It stays above half of that from −2.28 to −0.93 eV, which reaches beyond those 1.5 eV. Within 1.5 eV of the Fermi level it is lowest (0.000) at the upper end of that range.", "The remaining notes are on the crystal's structure and ground state.", "The magnetic order is undecided, since the lowest states are too close to rank with confidence.", "The electrons with a U may settle in several states, and this is the lowest that a search found in this cell.", "The ground state's Fermi level lies about 0.2 eV below a gap of about 4.1 eV, with 1 hole between them for every 12 atoms.", "The crystal comes out as a metal with its U, which suits insulators: a U favours moments, and an order of charges or orbitals that would open a gap can be missed."]}, "run_times": {"this_property": ["Our DFT code, r²SCAN+U+rVV10 single point with density of states, 2 runs (12 atoms, 144 k-points, 1,008-point k-mesh for the density of states, spin-polarised): 39 s to 1.7 min each on 16 vCPUs.", "Of these, the runs added for the analysis of the shells (methods run: r²SCAN+U+rVV10) used 27 vCPU-minutes.", "Of these, the runs added for the analysis of the Fermi level (methods run: r²SCAN+U+rVV10) used 10 vCPU-minutes.", "A calculation may also rest on runs that weren't added for it."]}}